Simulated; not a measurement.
{"formula": "Na4Y3ScO8", "space_group": "R-3m", "property": "effective masses", "method": {"name": "r²SCAN without spin–orbit coupling or phonons, as the bare bands' conductivity masses, averaged over each edge's carriers at 300 K", "program": "The DFT code and BoltzTraP2 26.3.1", "known_error": "We have no test on bands as narrow as its holes', whose masses depend strongly on the functional, and whose real carriers often hop as small polarons, while in our tests the electrons' masses of 12 semiconductors were 8% off HSE06's."}, "notes": ["A carrier's mass is the harmonic mean over directions.", "The distance to the next band is the least at one k-point, among the states within 0.1 eV of the edge.", "The calculated cell is nearly 4 copies of a smaller one. That folds the bands, so the next band can be the same one, brought from another wavevector.", "The remaining notes are on the crystal's structure and ground state.", "The gap in r²SCAN is typically 20 to 30% too narrow, by our tests."], "values": {"electron_mass_mₑ": 1.1, "electron_masses_by_direction_mₑ": {"in the ab plane": 0.9, "along c": 1.8}, "electron_density_of_states_mass_mₑ": 1.1, "effective_density_of_conduction_states_at_300_K_per_cm3": 2.8e+19, "distance_to_the_next_conduction_band_eV": 0.18, "hole_mass_mₑ": 3.1, "hole_masses_by_direction_mₑ": {"in the ab plane": 2.8, "along c": 4.0}, "hole_density_of_states_mass_mₑ": 9.2, "effective_density_of_valence_states_at_300_K_per_cm3": 7e+20, "distance_to_the_next_valence_band_eV": 0.0}, "structure": {"cell": {"a": 6.687, "c": 16.42}, "sites": [["Na", "3a", 0, 0, 0], ["Na", "9e", 0.5, 0, 0], ["Y", "9d", 0.5, 0, 0.5], ["Sc", "3b", 0, 0, 0.5], ["O", "6c", 0, 0, 0.2381], ["O", "18h", 0.1602, 0.8398, 0.5698]], "relaxed_in": "r²SCAN", "starting_structure": "a calculated one from the Alexandria database"}, "ground_state": {"method": "r²SCAN", "program": "dft", "energy_above_hull_meV_per_atom": 26, "magnetic_order": "none"}, "notes_on_the_results": {"notes": ["Two bands meet at the valence top, to within 5 meV."]}, "run_times": {"this_property": ["r²SCAN single point with band energies, 2 runs (16 atoms, 50 k-points): 13 s (bands at 32 k-points) and 16 s (bands at 52 k-points) on 4 vCPUs (Intel Xeon).", "r²SCAN single point with band energies, 4 runs (16 atoms, 50 k-points): from 13 s (bands at 189 k-points) to 21 s (bands at 320 k-points) on 16 vCPUs (Intel Xeon), summing to 73 s.", "BoltzTraP2, band interpolation and Boltzmann transport (16 atoms, 11 bands, 494 irreducible k-points): 14 s on 4 vCPUs (AMD EPYC).", "Together these used 22 vCPU-minutes."]}}